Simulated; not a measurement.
{"formula": "SrZr3N4", "space_group": "R-3m", "property": "band gap", "method": {"name": "HSE06, without phonons or spin–orbit coupling", "program": "dft", "known_error": "In our tests HSE06 closed several narrow gaps, of up to 0.3 eV, and an optical one of 0.75 eV. A zero can also be false where the real crystal has a lower symmetry."}, "notes": ["The calculation keeps the crystal's symmetry, so it could miss a gap that needs orbitals or charges to order, or atoms to pair."], "structure": {"cell": {"a": 3.297, "c": 33.689}, "sites": [["Sr", "3a", 0, 0, 0], ["Zr", "3b", 0, 0, 0.5], ["Zr", "6c", 0, 0, 0.2457], ["N", "6c", 0, 0, 0.1275], ["N", "6c", 0, 0, 0.3866]], "relaxed_in": "r²SCAN", "starting_structure": "a calculated one, made by putting other elements into a structure from the Materials Project or the Crystallography Open Database and relaxing it with the learned potential PET-OMat"}, "values": {"band_gap_eV": 0.0}, "ground_state": {"method": "r²SCAN", "program": "dft", "energy_above_hull_meV_per_atom": 8, "band_gap_eV": 0.0, "magnetic_order": "none"}, "run_times": {"this_property": ["HSE06 single point with band energies (8 atoms, 128 k-points, bands at 5 k-points): 31 s on 16 vCPUs (AMD EPYC)."]}}